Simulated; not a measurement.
{"formula": "KLuPo2", "space_group": "P6_3/mmc", "property": "Bader charges", "method": {"name": "r²SCAN+rVV10, with Bader's analysis of the density", "program": "our DFT code", "known_error": "In our tests on over 100 crystals, our DFT code's and VASP's mean charges of an element differed by 0.01 e in the median, and by about 0.3 e at most, in perchlorates, where our DFT code's match a calculation with all the electrons."}, "notes": ["A Bader charge is not an oxidation state: in a salt it's usually smaller, and in an alloy it also counts how the atoms share the space.", "Our own script averages the atoms' charges, and gives any maximum of the density on a bond between two like atoms of a non-metal or metalloid to those atoms.", "The values leave out spin–orbit coupling.", "The remaining notes are on the crystal's structure and ground state.", "Nearly all the compounds of Po from which the hull is built are copies of like elements' compounds, so a missing competing phase is likelier than usual.", "Without spin–orbit coupling, the gap in r²SCAN+rVV10 of a compound of Pb, Bi or Po can be far wider than the real one, as it is in PbTe and Bi₂Te₃.", "With spin–orbit coupling a gap in r²SCAN+rVV10 is usually too narrow, so it needn't be nearer the real one than the gap without."], "structure": {"cell": {"a": 4.477, "c": 16.715}, "sites": [["K", "2c", "1/3", "2/3", 0.25], ["Lu", "2a", 0, 0, 0], ["Po", "4f", "1/3", "2/3", 0.6044]], "relaxed_in": "r²SCAN+rVV10", "starting_structure": "a guess, made by putting other elements into a structure that a learned potential had relaxed, and scaling its cell"}, "values": {"mean_charges_e": {"K": 0.78, "Lu": 1.76, "Po": -1.27}, "mean_basin_volumes_Å3": {"K": 23.2, "Lu": 16.9, "Po": 52.2}}, "ground_state": {"method": "r²SCAN+rVV10", "program": "our DFT code", "energy_above_hull_meV_per_atom": 8, "magnetic_order": "none"}, "notes_on_the_results": {"notes": ["The remaining notes are on the crystal's structure and ground state.", "The crystal lies 8 meV per atom above another structure of this formula, one built by analogy with a form of KErTe₂, in space group R-3m."]}, "run_times": {"this_property": ["Our DFT code, r²SCAN+rVV10 single point with Bader charges (8 atoms, 243 k-points): 70 s on 4 vCPUs (Intel Xeon)."]}}